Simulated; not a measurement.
{"material": "amorphous Ge₂₂Te₄₃S₃₅", "family": "infrared chalcogenide glasses", "design": {"base": "Te", "second": "Ge", "second_percent": 22, "third": "S", "third_percent": 35, "fourth": null, "fourth_percent": 0}, "nominal_atomic_percent": {"Ge": 22.0, "S": 35.0, "Te": 43.0}, "method": "One cell of this glass, which learned potentials quenched from the melt and DFT then relaxed. One cell's values scatter about the glass's. The melts were cooled under a load, which was chosen to bring six trial glasses near their measured densities. So fast a quench leaves more disorder than a real glass has, and the composition may really crystallise or unmix. VASP then calculated the cells in r²SCAN+rVV10 at one k-point, without spin. A cell counts as relaxed if no force is over 0.15 eV/Å. A learned potential proposes how the ions follow a strain or a field, and directions in which it slides are pinned. That can leave one cell's modulus a fifth too high. The moduli are Voigt's averages, an upper bound. Neighbours are counted within 0.4 Å of the sum of their covalent radii but not across four-membered rings, and their means are over the atoms. The mean bond length averages each kind of bond's median. The formation energy is from the elements' crystals and molecules, whose runs had their own cutoff and k-meshes, with no correction. The electrons' responses are plain r²SCAN's. The spectrum is of independent electrons on a finer mesh, with the empty bands raised by HSE06's shift. Tauc's line is fitted where α is 100,000 to 400,000 per cm. The index is at 1550 nm, from that spectrum alone. The index leaves out the defects' absorption, below the Tauc gap or under 0.25 eV in r²SCAN. A nearly gapless cell's index can be a fifth from the others'.", "check_against_measurements": {"summary": "Against measurements on chalcogenide films and glasses, this method's mean error, and its root-mean-square error in a change, were: density 3% low and 4% (32 cases, and 1 with no value); Young's modulus 14% low and 20% (32 cases); index 7% high and 11% (18 cases); dielectric constant κ 4% high and 24% (8 cases, and 2 with no value); Tauc gap 22% low and 29% (27 cases). Over amorphous materials of all sorts, they were 1% high and 2% for 50 bond lengths, and 1% high and 13% for 53 coordination numbers. Between like materials the Tauc gap did no better than predicting no change. There were too few cases to judge dielectric constant κ. No formation energy or thermal conductivity was compared.", "properties": {"density": {"bar": "met", "least_change_taken_as_resolved": "10%"}, "Young's modulus": {"bar": "missed, with an error in a change of 20%, against a bar of 13% and 44% for predicting no change", "least_change_taken_as_resolved": "22%"}, "refractive index": {"bar": "missed, with an error in a change of 11%, against a bar of 3.5% and 22% for predicting no change", "least_change_taken_as_resolved": "13%"}, "mean bond length": {"bar": "missed, with an error in a change of 2.7% among films, against a bar of 2% and 22% for predicting no change", "least_change_taken_as_resolved": "4%"}, "mean coordination number": {"bar": "missed, with an error in a change of 13% (15% among films), against a bar of 10% and 69% for predicting no change", "least_change_taken_as_resolved": "17%"}}, "failed": {"Tauc gap, between like materials": "an error in a change of 29%, against a bar of 9% and 24% for predicting no change"}}, "caution": "Some of these results are doubtful; see the notes after them.", "atoms_in_the_cell": {"Ge": 22, "S": 35, "Te": 43}, "density_g_per_cm3": 4.297, "youngs_modulus_gpa": 17.955, "mean_coordination": 2.48, "mean_bond_length_angstrom": 2.449, "formation_energy_ev_per_atom": -0.102, "refractive_index": 3.331, "tauc_gap_ev": 0.551, "bulk_modulus_gpa": 14.495, "shear_modulus_gpa": 6.94, "hse06_gap_between_levels_at_gamma_ev": 0.287, "failures": ["It gave no response to a field. Its gap in r²SCAN is under 0.25 eV, which is too narrow for a finite field."], "structure_from_the_learned_potential": {"cubic_cell_side_angstrom": 14.646, "positions_angstrom": {"Ge": [[0.335, 3.406, 0.149], [5.563, 2.908, 6.043], [13.385, 12.222, 14.0], [4.101, 7.023, 1.566], [5.667, 0.134, 14.132], [11.942, 1.711, 1.379], [13.244, 9.794, 1.665], [10.2, 8.12, 2.044], [11.086, 9.674, 13.723], [4.152, 6.071, 4.808], [4.274, 11.368, 13.18], [1.563, 11.126, 0.75], [9.017, 1.295, 14.068], [3.071, 10.163, 8.244], [8.368, 4.938, 6.029], [1.806, 5.786, 13.794], [0.302, 0.048, 0.978], [1.436, 7.14, 10.596], [7.094, 7.04, 3.329], [2.55, 12.224, 6.189], [3.632, 0.682, 5.508], [4.479, 8.64, 10.867]], "S": [[11.877, 9.106, 3.271], [12.878, 8.608, 14.475], [4.862, 1.212, 7.36], [0.654, 5.412, 1.062], [7.729, 2.844, 6.553], [1.671, 1.802, 0.925], [0.562, 11.072, 13.423], [1.114, 3.891, 12.751], [4.711, 2.098, 4.142], [4.688, 4.83, 6.661], [5.068, 9.347, 8.824], [10.619, 0.151, 0.495], [2.914, 12.416, 8.405], [1.716, 13.153, 1.74], [3.15, 10.089, 5.991], [5.591, 7.816, 4.792], [9.517, 9.788, 0.652], [0.967, 7.565, 12.75], [8.798, 8.378, 3.795], [13.949, 14.347, 13.657], [13.448, 0.566, 2.563], [0.76, 9.565, 2.164], [3.966, 5.79, 14.154], [7.663, 4.943, 3.914], [12.79, 11.963, 1.476], [3.119, 10.281, 11.582], [3.676, 10.506, 0.539], [12.847, 2.927, 14.362], [11.632, 11.651, 12.767], [7.704, 14.289, 13.291], [10.56, 4.563, 6.435], [4.109, 5.038, 2.898], [4.046, 13.241, 4.888], [3.587, 6.619, 10.452], [6.484, 7.052, 1.24]], "Te": [[6.042, 2.875, 9.926], [1.407, 4.274, 6.138], [12.041, 7.808, 10.258], [6.383, 12.962, 9.493], [7.244, 13.214, 6.928], [1.888, 6.96, 5.694], [8.862, 5.585, 9.687], [11.043, 14.196, 8.659], [3.783, 13.845, 12.609], [10.593, 3.326, 2.892], [14.164, 9.977, 5.658], [2.179, 1.58, 8.98], [7.679, 2.914, 1.032], [12.782, 12.018, 9.133], [14.343, 1.145, 10.161], [0.13, 12.708, 5.423], [8.736, 1.287, 10.096], [11.02, 13.225, 4.328], [10.475, 1.152, 5.002], [8.812, 9.772, 9.027], [8.964, 12.261, 10.213], [13.097, 6.314, 4.02], [13.876, 3.762, 4.449], [8.575, 12.18, 3.602], [10.11, 2.572, 11.995], [7.934, 10.59, 6.447], [7.624, 0.097, 2.95], [11.9, 10.303, 7.187], [12.725, 5.377, 11.407], [9.926, 8.22, 11.953], [1.14, 0.959, 6.059], [6.213, 8.233, 12.734], [3.624, 2.71, 11.343], [10.483, 5.827, 0.945], [6.874, 5.011, 11.463], [5.375, 13.678, 1.811], [0.804, 9.2, 9.12], [6.799, 10.897, 12.999], [0.032, 5.19, 9.533], [11.726, 6.676, 6.411], [12.829, 1.597, 7.879], [5.296, 2.699, 14.247], [7.548, 6.853, 7.609]]}}, "structure_relaxed_by_dft": {"cubic_cell_side_angstrom": 14.692, "positions_angstrom": {"Ge": [[0.343, 3.362, 0.048], [5.622, 2.914, 6.067], [13.407, 12.118, 14.046], [3.972, 7.049, 1.664], [5.689, 0.167, 14.168], [11.999, 1.712, 1.285], [13.271, 9.759, 1.752], [10.217, 8.074, 2.093], [11.168, 9.512, 13.803], [4.137, 6.084, 4.93], [4.309, 11.375, 13.364], [1.552, 11.089, 0.823], [8.993, 1.309, 14.17], [3.098, 10.246, 8.313], [8.394, 5.002, 5.999], [1.789, 5.795, 13.809], [0.261, 14.662, 0.894], [1.452, 7.231, 10.64], [7.048, 7.058, 3.36], [2.576, 12.261, 6.213], [3.741, 0.651, 5.464], [4.542, 8.712, 10.943]], "S": [[11.868, 9.087, 3.349], [12.951, 8.478, 14.656], [4.931, 1.171, 7.34], [0.616, 5.354, 1.014], [7.795, 2.897, 6.578], [1.654, 1.707, 0.781], [0.561, 10.971, 13.537], [1.17, 3.89, 12.722], [4.815, 2.105, 4.135], [4.758, 4.828, 6.742], [5.089, 9.414, 8.878], [10.636, 0.141, 0.456], [2.95, 12.509, 8.428], [1.703, 13.163, 1.712], [3.166, 10.115, 6.06], [5.596, 7.833, 4.88], [9.556, 9.708, 0.658], [0.921, 7.583, 12.791], [8.809, 8.346, 3.831], [13.933, 14.247, 13.638], [13.461, 0.521, 2.489], [0.739, 9.572, 2.296], [3.934, 5.863, 14.252], [7.603, 4.942, 3.906], [12.773, 11.916, 1.475], [3.185, 10.335, 11.703], [3.669, 10.452, 0.647], [12.927, 2.811, 14.246], [11.72, 11.446, 12.763], [7.739, 14.323, 13.362], [10.592, 4.609, 6.386], [4.038, 5.053, 3.014], [4.089, 13.23, 4.87], [3.607, 6.703, 10.516], [6.368, 7.159, 1.301]], "Te": [[6.043, 2.914, 9.948], [1.368, 4.336, 6.189], [12.084, 7.813, 10.251], [6.384, 13.046, 9.638], [7.242, 13.241, 7.038], [1.898, 7.01, 5.859], [8.884, 5.727, 9.619], [11.085, 14.458, 8.491], [3.817, 13.84, 12.675], [10.651, 3.368, 2.788], [14.026, 10.107, 5.653], [2.173, 1.541, 8.87], [7.675, 2.828, 1.189], [12.873, 12.421, 9.12], [14.314, 1.347, 9.879], [0.153, 12.813, 5.484], [8.715, 1.419, 10.21], [11.127, 13.194, 4.38], [10.581, 1.114, 4.927], [8.956, 9.945, 9.251], [8.985, 12.451, 10.363], [13.149, 6.287, 3.905], [14.078, 3.764, 4.28], [8.665, 12.167, 3.776], [9.913, 2.789, 12.158], [8.026, 10.643, 6.635], [7.716, 0.064, 2.977], [11.875, 10.56, 7.327], [12.82, 5.388, 11.375], [9.996, 8.063, 12.032], [1.226, 0.987, 5.939], [6.301, 8.264, 12.772], [3.711, 2.555, 11.397], [10.249, 5.746, 0.927], [6.827, 5.169, 11.344], [5.392, 13.82, 1.829], [0.826, 9.373, 9.272], [6.838, 10.912, 13.237], [0.087, 5.313, 9.479], [11.895, 6.624, 6.36], [12.845, 1.627, 7.429], [5.374, 2.734, 14.221], [7.601, 6.982, 7.52]]}}, "notes_on_the_results": {"known_limit": "A later test found that the cells of amorphous Ge₂₂Te₄₃S₃₅ have partly unmixed. On average, Te is 67% of the atoms in a cell's richer half and 22% in the other, where a random mix would give about 51% and 35%. The means over the cells may therefore depend on their size, and needn't be a uniform film's. "}, "run_times": ["melt and quench on a learned NEP in LAMMPS, and an anneal on PET-MAD-S 1.6, 6 runs (100 atoms): 1,112 to 1,171 s each on 4 vCPUs (AMD EPYC).", "r²SCAN+rVV10 relaxation in VASP, 6 runs (100 atoms): 640 to 2,071 s each on 16 vCPUs (AMD EPYC, Intel Xeon).", "r²SCAN response to a field in VASP, with no result: 148 s on 16 vCPUs (AMD EPYC).", "r²SCAN+rVV10 elastic constants in VASP, 6 runs (100 atoms): 865 to 2,095 s each on 16 vCPUs (AMD EPYC, Intel Xeon).", "HSE06 levels in VASP, 4 runs (100 atoms): 163 to 359 s each on 16 vCPUs (AMD EPYC).", "r²SCAN optical spectrum in VASP, 4 runs (100 atoms): 491 to 1,367 s each on 16 vCPUs (AMD EPYC, Intel Xeon).", "r²SCAN response to a field in VASP, 3 runs (100 atoms): 2,900 to 4,279 s each on 16 vCPUs (AMD EPYC, Intel Xeon).", "r²SCAN+rVV10 force constants in VASP, 2 runs (100 atoms): 846 to 888 s each on 16 vCPUs (AMD EPYC)."]}